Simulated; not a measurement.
{"title": "Ligand's removal by adsorbed hydrogen, on bare Ir(111): first CpH dissociates at a bond to H; and in this step the two parts join again and leave", "sort": "ligand's removal by adsorbed hydrogen", "process": "Steps of this sort occur in the reducing step of a metal's deposition. These molecules and this surface are one of many combinations that were calculated for comparison, and need not be a working process.", "equation": "C₅H₅* + H* → CpH", "notation": "A star marks what is bound to the surface.", "surface": "bare Ir(111), carrying the product of CpH → C₅H₅* + H*", "molecules": ["CpH, cyclopentadiene"], "series": [{"series": "on several surfaces: first CpH dissociates at a bond to H; and in this step the two parts join again and leave", "what_changes": "the surface", "here": "bare Ir(111)"}, {"series": "on bare Ir(111): first HL dissociates at a bond to H; and in this step the two parts join again and leave", "what_changes": "the ligand L", "here": "Cp"}], "method": {"slab": "The slab was cut from the bulk crystal, with 4 atomic layers. The lowest 2 are held at the bulk's places. The cell has r²SCAN+rVV10's own lattice constants. For this record DFT relaxed all but the 32 held atoms of the slab's 75 (Ir₆₄C₅H₆), in a periodic cell of 10.84 by 10.84 Å at 120° (1.02 nm²) that is 22.5 Å high.", "dft": "Plane-wave PAW DFT in our DFT code, with a cutoff of 570 eV (around which the plane waves fade out), a 3×3 mesh of k-points shifted from Γ by 0.5 and 0.5 of a step, Gaussian smearing of 0.2 eV and a dipole correction. Each gas is one molecule in a box, at the same cutoff. Structures were converged on r²SCAN+rVV10's own forces, to 0.03 eV/Å unless a doubt says otherwise, by our optimiser, in which a learned potential only chooses the next point. Each energy is then a single point with a search for lower electronic states, magnetic ones included. The values in rev-vdW-DF2 and RPBE are such single points on r²SCAN+rVV10's structures, and not those methods' own minima or saddles. RPBE has no dispersion term, so can put a state that dispersion binds, as it does a large adsorbed molecule, far too high.", "search": "Paths were searched with the potential PET-MAD (PET-MAD-S 1.6, learned from r²SCAN without spin), with D3(BJ) added. From 5 choices of reacting atoms it relaxed 197 poses with the bonds half made, tried to climb from 9 of them to saddles, and drove the bonds from 20 other starts, and found 28 paths, repeats included. A second learned potential made 133 further searches for saddles. The path that is given began as the second potential's proposal. 9 of the lowest paths were then tried in DFT. The record gives one that runs downhill from the gas if there is one, and otherwise the lowest, preferring those without side reactions. Each saddle has a negative curvature in DFT, and was followed down on both sides. A lower path, or another reaction altogether, may exist.", "zero_point_terms": "They are harmonic, from the vibrations of 15 atoms at and around the reacting bonds, with all the others held. Each is for r²SCAN+rVV10's own states, and needn't suit a method whose value is between others.", "warnings": "The optimiser's points go through the program's interface for dynamics, which can warn of a trajectory's energy whenever the search jumps to an unrelated structure. A real change of electronic state at a given structure shows against its single point, and is then listed as a doubt."}, "known_errors": ["Too few measurements were found to check this sort of step. Against the barrier to H₂'s desorption from Cu(111), derived from experiments, r²SCAN+rVV10 was 0.10 eV too high (11% of its size). On the same structures the error was 0.01 eV (1%) in rev-vdW-DF2, 0.01 eV (1%) in RPBE.", "In 97 random steps of this kind, searched with one potential, a second search with twice the tries found a path more than 0.1 eV lower, or one with no barrier, in 16, where barriers averaged 0.9 eV. Three slower ones hadn't ended, and neither search can find a mechanism that wasn't among its routes.", "On our structures, mostly of non-metals, VASP's single points repeated 133 of r²SCAN+rVV10's barriers to 0.008 eV on average (1% of their mean size), and 159 reaction energies to 0.012 eV (1%). A finer k-mesh moved such values by under 0.01 eV on average (under 1%), and by 0.17 eV at most.", "Energies are electronic ones, extrapolated to no smearing, with no zero-point, thermal or entropy terms and no spin–orbit coupling. They hold for this slab and coverage, and the slab's size wasn't varied for this case."], "reacting_bonds": {"site_and_mechanism": "from neighbouring sites", "bonds_to_form": ["H72–C65"], "bonds_free_to_break_or_stay": ["H72–Ir56", "C65–Ir63", "C66–Ir51", "C67–Ir51", "C68–Ir62", "C69–Ir63"]}, "outcome": "One saddle was found on the path. The path's largest rise is from the surface before the step to the products apart.", "values": [{"quantity": "barrier", "definition": "The energy of the saddle less that of the surface before the step. The path itself starts 0.10 eV above the latter, and no barrier between those two was calculated.", "eV": {"r²SCAN+rVV10": 0.88, "rev-vdW-DF2": 0.87, "RPBE": 0.84}, "agreement": "The slab's 2 methods with dispersion span 0.01 eV, or 1% of r²SCAN+rVV10's value.", "zero_point_term_to_add_eV": {"r²SCAN+rVV10": -0.03}}, {"quantity": "reverse barrier", "definition": "The energy of the saddle less that of the path's end.", "eV": {"r²SCAN+rVV10": 0.27, "rev-vdW-DF2": 0.3, "RPBE": 0.4}, "agreement": "The slab's 2 methods with dispersion span 0.03 eV, or 11% of r²SCAN+rVV10's value.", "zero_point_term_to_add_eV": {"r²SCAN+rVV10": -0.12}}, {"quantity": "largest rise", "definition": "Each method's own largest rise from one state to a later one, between the reactants and the products, among the states that it calculated. In r²SCAN+rVV10 it's from the surface before the step to the products apart.", "eV": {"r²SCAN+rVV10": 2.95, "rev-vdW-DF2": 2.48, "RPBE": 0.89}, "agreement": "The slab's 2 methods with dispersion span 0.47 eV, or 16% of r²SCAN+rVV10's value.", "zero_point_term_to_add_eV": {"r²SCAN+rVV10": 0.06}}, {"quantity": "reaction energy", "definition": "The energy of the products apart less that of the surface before the step. It's negative where the step releases energy. The surface after was relaxed from this path's end, and may not be in its lowest form.", "eV": {"r²SCAN+rVV10": 2.95, "rev-vdW-DF2": 2.48, "RPBE": 0.89}, "agreement": "The slab's 2 methods with dispersion agree on the sign, and span 0.47 eV, or 16% of r²SCAN+rVV10's value. RPBE, without dispersion, has the same sign as r²SCAN+rVV10.", "zero_point_term_to_add_eV": {"r²SCAN+rVV10": 0.06}}, {"quantity": "reaction energy before anything leaves", "definition": "The energy of the path's end less that of the surface before the step.", "eV": {"rev-vdW-DF2": 0.56, "RPBE": 0.44}, "zero_point_term_to_add_eV": {"r²SCAN+rVV10": 0.09}}, {"quantity": "desorption energy of what leaves", "definition": "The energy of the products apart less that of the path's end. It includes the surface's relaxation afterwards, and no barrier to it was searched for.", "eV": {"r²SCAN+rVV10": 2.33, "rev-vdW-DF2": 1.92, "RPBE": 0.45}, "agreement": "The slab's 2 methods with dispersion agree on the sign, and span 0.41 eV, or 18% of r²SCAN+rVV10's value. RPBE, without dispersion, has the same sign as r²SCAN+rVV10.", "zero_point_term_to_add_eV": {"r²SCAN+rVV10": -0.04}}], "rate_constants": {"about": "log₁₀ of rates in s⁻¹ over one saddle at one site, by harmonic transition-state theory. Each takes its method's energies, and r²SCAN+rVV10's quantum vibrations of the atoms that the zero-point terms cover, with those under 50 cm⁻¹ raised to that. The spread is that of the methods with dispersion. It isn't the whole error, since tunnelling, other paths, anharmonic motion and the other atoms' entropy are left out. None is given where a barrier is too low for the theory, or from a molecule that the method binds by under 3kT. They haven't been checked against measurements, and aren't rates of growth or etching.", "tables": [{"of": "From the surface before the step over the saddle. The products lie above this saddle, so the whole step can be far slower.", "rates": [{"celsius": 100, "log10_per_second": {"r²SCAN+rVV10": 1.1, "rev-vdW-DF2": 1.4, "RPBE": 1.7}, "spread_in_decades": 0.3}, {"celsius": 200, "log10_per_second": {"r²SCAN+rVV10": 3.6, "rev-vdW-DF2": 3.8, "RPBE": 4.1}, "spread_in_decades": 0.2}, {"celsius": 300, "log10_per_second": {"r²SCAN+rVV10": 5.3, "rev-vdW-DF2": 5.4, "RPBE": 5.6}, "spread_in_decades": 0.1}, {"celsius": 400, "log10_per_second": {"r²SCAN+rVV10": 6.4, "rev-vdW-DF2": 6.5, "RPBE": 6.7}, "spread_in_decades": 0.1}]}, {"of": "Backwards from the path's end over the saddle. The molecule can desorb instead, so this doesn't rank gases by how readily they react.", "rates": [{"celsius": 100, "log10_per_second": {"r²SCAN+rVV10": 10.6, "rev-vdW-DF2": 10.0, "RPBE": 8.7}, "spread_in_decades": 0.6}, {"celsius": 200, "log10_per_second": {"r²SCAN+rVV10": 11.0, "rev-vdW-DF2": 10.6, "RPBE": 9.6}, "spread_in_decades": 0.4}, {"celsius": 300, "log10_per_second": {"r²SCAN+rVV10": 11.4, "rev-vdW-DF2": 11.0, "RPBE": 10.2}, "spread_in_decades": 0.4}, {"celsius": 400, "log10_per_second": {"r²SCAN+rVV10": 11.6, "rev-vdW-DF2": 11.3, "RPBE": 10.6}, "spread_in_decades": 0.3}]}]}, "notes": ["A separate search over sites and conformers found no product of this equation alone that lies more than 0.05 eV below this path's."], "states": {"about": "All of these are r²SCAN+rVV10's, unless a key names another method. An atom's number is its place in the cell, and a bonded neighbour is any atom within about 1.3 times the sum of the covalent radii, which at a saddle can be a mere contact. Energies count from the surface before the step, with any arriving gas far away. An imaginary wavenumber is from DFT's curvature along a direction that the optimiser's model gave, so its size is a lower limit. Where a molecule has no bound empty level, its LUMO is a state of its box. A d band's centre is taken from 10 eV below the Fermi level to 5 eV above. The dipole is the whole cell's, and is positive where its positive end is on top.", "in_order": [{"state": "the surface before the step", "is": "a minimum", "energy_eV": 0.0, "lengths_Å": {"H72–C65": 4.18, "H72–Ir56": 1.59, "C65–Ir63": 2.18, "C66–Ir51": 2.19, "C67–Ir51": 2.21, "C68–Ir62": 2.12, "C69–Ir63": 2.21}, "bonded_neighbours_Å": {"Ir51": "C66 2.19, C67 2.21, 9 Ir at 2.72 to 2.83", "Ir56": "H72 1.59, 9 Ir at 2.68 to 2.75", "Ir62": "C68 2.12, 9 Ir at 2.68 to 2.77", "Ir63": "C65 2.18, C69 2.21, 9 Ir at 2.70 to 2.83", "C65": "H70 1.08, C69 1.43, C66 1.49, Ir63 2.18", "C66": "H71 1.08, C67 1.43, C65 1.49, Ir51 2.19", "C67": "H73 1.08, C66 1.43, C68 1.49, Ir51 2.21", "C68": "H74 1.09, C67 1.49, C69 1.49, Ir62 2.12", "C69": "H75 1.08, C65 1.43, C68 1.49, Ir63 2.21", "H72": "Ir56 1.59"}, "bader_charges_e": {"Ir51": 0.07, "Ir56": -0.01, "Ir62": 0.07, "Ir63": 0.06, "C65": -0.09, "C66": -0.08, "C67": -0.09, "C68": -0.08, "C69": -0.09, "H72": -0.1}, "work_function_eV": 4.52, "d_band_centres_from_the_fermi_level_eV": {"Ir51": -2.44, "Ir56": -2.6, "Ir62": -2.51, "Ir63": -2.48}, "dipole_e_Å": 0.63}, {"state": "the path's start", "is": "a minimum", "energy_eV": 0.1, "lengths_Å": {"H72–C65": 2.59, "H72–Ir56": 3.37, "C65–Ir63": 2.95, "C66–Ir51": 2.18, "C67–Ir51": 2.2, "C68–Ir62": 2.98, "C69–Ir63": 2.19}, "other_bonds_since_the_reactants": "Ir49–H72, Ir52–C65, Ir52–H72, Ir53–H72 and Ir63–C68 formed"}, {"state": "the saddle", "is": "a saddle", "energy_eV": 0.88, "lengths_Å": {"H72–C65": 1.47, "H72–Ir56": 3.26, "C65–Ir63": 3.0, "C66–Ir51": 2.15, "C67–Ir51": 2.19, "C68–Ir62": 2.95, "C69–Ir63": 2.15}, "angles_deg": {"Ir56–H72–C65": 93, "Ir63–C65–H72": 102}, "imaginary_wavenumber_per_cm": 759, "bonded_neighbours_Å": {"Ir51": "C66 2.15, C67 2.19, 9 Ir at 2.70 to 2.84", "Ir56": "9 Ir at 2.64 to 2.76", "Ir62": "9 Ir at 2.62 to 2.77", "Ir63": "C69 2.15, C68 2.19, 9 Ir at 2.70 to 2.83", "C65": "H70 1.10, C69 1.50, C66 1.50, Ir52 2.26", "C66": "H71 1.08, C67 1.44, C65 1.50, Ir51 2.15", "C67": "H73 1.08, C66 1.44, C68 1.48, Ir51 2.19", "C68": "H74 1.08, C69 1.43, C67 1.48, Ir63 2.19", "C69": "H75 1.08, C68 1.43, C65 1.50, Ir63 2.15", "H72": "Ir52 1.63"}, "bader_charges_e": {"Ir51": 0.07, "Ir56": -0.08, "Ir62": -0.05, "Ir63": 0.07, "C65": -0.08, "C66": -0.08, "C67": -0.09, "C68": -0.09, "C69": -0.08, "H72": 0.05}, "work_function_eV": 4.29, "dipole_e_Å": 0.76, "other_bonds_since_the_reactants": "Ir52–C65 and Ir52–H72 formed"}, {"state": "the path's end", "is": "a minimum", "lengths_Å": {"H72–C65": 1.12, "H72–Ir56": 3.47, "C65–Ir63": 3.11, "C66–Ir51": 2.15, "C67–Ir51": 2.21, "C68–Ir62": 2.83, "C69–Ir63": 2.16}, "bonded_neighbours_Å": {"Ir51": "C66 2.15, C67 2.21, 9 Ir at 2.72 to 2.87", "Ir56": "9 Ir at 2.66 to 2.73", "Ir62": "9 Ir at 2.62 to 2.78", "Ir63": "C69 2.16, C68 2.20, 9 Ir at 2.72 to 2.87", "C65": "H70 1.10, H72 1.12, C69 1.52, C66 1.52", "C66": "H71 1.08, C67 1.43, C65 1.52, Ir51 2.15", "C67": "H73 1.08, C66 1.43, C68 1.49, Ir51 2.21", "C68": "H74 1.08, C69 1.43, C67 1.49, Ir63 2.20", "C69": "H75 1.08, C68 1.43, C65 1.52, Ir63 2.16", "H72": "C65 1.12"}, "bader_charges_e": {"Ir51": 0.07, "Ir56": -0.08, "Ir62": -0.04, "Ir63": 0.07, "C65": 0.03, "C66": -0.08, "C67": -0.1, "C68": -0.1, "C69": -0.08, "H72": 0.01}, "work_function_eV": 4.39, "dipole_e_Å": 0.7, "other_bonds_since_the_reactants": "Ir63–C68 formed"}, {"state": "the surface after the step", "is": "a minimum", "bonded_neighbours_Å": {"Ir51": "9 Ir at 2.68 to 2.71", "Ir56": "9 Ir at 2.68 to 2.71", "Ir62": "9 Ir at 2.68 to 2.71", "Ir63": "9 Ir at 2.68 to 2.71"}, "bader_charges_e": {"Ir51": -0.07, "Ir56": -0.07, "Ir62": -0.07, "Ir63": -0.07}, "work_function_eV": 5.63, "dipole_e_Å": 0.01}, {"state": "the leaving gas", "is": "a molecule of C₅H₆", "lengths_Å": {"H72–C65": 1.1}, "bonded_neighbours_Å": {"C65": "H72 1.10, H70 1.10, C69 1.50, C66 1.50", "C66": "H71 1.08, C67 1.35, C65 1.50", "C67": "H73 1.08, C66 1.35, C68 1.46", "C68": "H74 1.08, C69 1.35, C67 1.46", "C69": "H75 1.08, C68 1.35, C65 1.50", "H72": "C65 1.10"}, "bader_charges_e": {"C65": 0.02, "C66": -0.05, "C67": -0.04, "C68": -0.04, "C69": -0.05, "H72": 0.03}, "homo_lumo_gap_eV": {"r²SCAN+rVV10": 4.15}}]}, "structures": {"about": "Positions in Å of the reacting groups and the atoms that hold them, with the vacuum along +z. The slab is periodic in its plane, so two bonded atoms may be printed a cell apart. The minima and saddles are r²SCAN+rVV10's.", "the path's start": "Ir49 -0.04 6.29 12.59; Ir51 2.75 1.55 12.75; Ir52 1.35 3.91 12.69; Ir53 2.75 6.29 12.59; Ir56 4.11 3.92 12.55; Ir62 1.36 -0.83 12.54; Ir63 -0.03 1.55 12.75; C65 1.36 3.26 14.72; C66 2.54 2.36 14.77; C67 2.10 0.99 14.78; C68 0.61 1.00 14.78; C69 0.17 2.36 14.77; H70 1.36 4.12 15.38; H71 3.49 2.68 15.17; H72 1.36 5.58 13.57; H73 2.67 0.17 15.18; H74 0.04 0.17 15.18; H75 -0.78 2.68 15.17", "the saddle": "Ir49 -0.02 6.29 12.56; Ir51 2.75 1.57 12.76; Ir52 1.36 3.97 12.68; Ir53 2.73 6.30 12.56; Ir56 4.11 3.94 12.55; Ir62 1.36 -0.82 12.54; Ir63 -0.04 1.57 12.76; C65 1.36 3.24 14.82; C66 2.55 2.33 14.76; C67 2.09 0.97 14.76; C68 0.61 0.97 14.76; C69 0.16 2.33 14.76; H70 1.36 3.88 15.71; H71 3.50 2.64 15.20; H72 1.37 4.56 14.20; H73 2.66 0.14 15.16; H74 0.04 0.14 15.16; H75 -0.79 2.65 15.19", "the path's end": "Ir49 -0.01 6.28 12.56; Ir51 2.74 1.58 12.80; Ir52 1.35 3.97 12.54; Ir53 2.72 6.28 12.56; Ir56 4.09 3.94 12.56; Ir62 1.36 -0.82 12.54; Ir63 -0.02 1.58 12.80; C65 1.36 3.00 15.20; C66 2.55 2.13 14.88; C67 2.09 0.78 14.75; C68 0.61 0.78 14.75; C69 0.16 2.14 14.87; H70 1.36 3.25 16.27; H71 3.52 2.37 15.30; H72 1.36 4.00 14.70; H73 2.66 -0.09 15.07; H74 0.04 -0.08 15.07; H75 -0.81 2.38 15.30"}, "run_times": ["search for the lowest product with the learned potential PET-MAD and D3(BJ), 2 runs (75 atoms): 124 to 394 s each on 16 vCPUs (AMD EPYC).", "first guesses at the step's saddles with the learned potential PET-MAD and D3(BJ), 2 runs (75 atoms): 292 to 413 s each on 16 vCPUs (AMD EPYC).", "relaxations with a learned potential, and not DFT, 2 runs (64 to 75 atoms): 7 to 46 s each on one shared H100.", "checks of the proposed structures with the learned potential PET-MAD and D3(BJ), 3 runs (75 atoms): 14 to 90 s each on 8 vCPUs (AMD EPYC, Intel Xeon).", "r²SCAN+rVV10 relaxation in our DFT code, with the learned potential PET-MAD choosing the steps, 9 runs (64 to 75 atoms): 104 to 330 s each on 16 vCPUs (AMD EPYC, AMD EPYC 9755, Intel Xeon, Intel Xeon 6975P-C).", "r²SCAN+rVV10 single point in our DFT code, with a search for lower electronic states, 12 runs (64 to 75 atoms): 452 to 2,170 s each on 16 vCPUs (AMD EPYC, Intel Xeon).", "r²SCAN+rVV10 relaxation of a molecule in our DFT code, with the learned potential PET-MAD choosing the steps, 3 runs (11 atoms): 20 to 22 s each on 8 vCPUs (AMD EPYC).", "r²SCAN+rVV10 single point of a molecule in our DFT code, with a search for lower electronic states, 3 runs (11 atoms): 32 to 37 s each on 8 vCPUs (AMD EPYC).", "search for the step's paths with the learned potential PET-MAD and D3(BJ) (75 atoms): 1,573 s on 16 vCPUs (Intel Xeon).", "searches for saddles and their ends with a learned potential, and not DFT, 3 runs (75 atoms): 5 to 252 s each on one shared H100.", "turning groups about their bonds, with no energies: 3 s on 4 vCPUs (AMD EPYC).", "r²SCAN+rVV10 search for saddles and their ends in our DFT code, with the learned potential PET-MAD choosing the steps (75 atoms): 5,436 s on 16 vCPUs (Intel Xeon).", "rev-vdW-DF2 single point of a molecule in our DFT code, with a search for lower electronic states (11 atoms): 34 s on 8 vCPUs (Intel Xeon).", "RPBE single point of a molecule in our DFT code, with a search for lower electronic states (11 atoms): 20 s on 8 vCPUs (Intel Xeon).", "rev-vdW-DF2 single point in our DFT code, with a search for lower electronic states (75 atoms): 619 s on 16 vCPUs (Intel Xeon).", "RPBE single point in our DFT code, with a search for lower electronic states (75 atoms): 604 s on 16 vCPUs (Intel Xeon Platinum 8488C).", "rev-vdW-DF2 single points on 3 structures in our DFT code, with a search for lower electronic states (75 atoms): 1,190 s on 16 vCPUs (AMD EPYC).", "RPBE single points on 3 structures in our DFT code, with a search for lower electronic states (75 atoms): 1,325 s on 16 vCPUs (AMD EPYC).", "r²SCAN+rVV10 force constants by finite differences in our DFT code, 4 runs (64 to 75 atoms): 2,285 to 4,291 s each on 16 vCPUs (AMD EPYC, AMD EPYC 9R45, Intel Xeon).", "r²SCAN+rVV10 force constants by finite differences in our DFT code (11 atoms): 416 s on 8 vCPUs (Intel Xeon)."]}